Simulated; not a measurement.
{"formula": "Y5Co2Te", "space_group": "I4/mcm", "property": "relaxed structure and formation energy", "method": {"name": "r²SCAN", "program": "dft", "known_error": "On magnetic metals in our tests, it missed measured formation enthalpies by 0.08 eV per atom and volumes by 2% on average. Its competing phases and elements may have used any of our builds. Put on one zero, their energies agreed within 0.13 meV per atom in nine of ten, but about one magnetic run in fifty ended in another state."}, "notes": ["A learned potential took the relaxation's first steps, and DFT finished it. No distortion of lower symmetry was looked for, except any that an order of spins or orbitals brings, so the crystal may be unstable against one.", "The values with spin–orbit coupling rest on a further run, with no atom moved and the spins started along c. All the others leave it out.", "The hull is built from a list of measured and predicted phases of these elements, in the same method. Most of those were relaxed by a learned potential and then loosely by DFT, which in a few left the potential's cell as it was.", "In our tests the cohesive energies of 22 transition metals missed by 0.4 eV per atom on average, and a compound carries its elements' errors in proportion.", "The states at the Fermi level are averaged over about 0.1 eV.", "A label such as Y1 counts that element's sites, in the structure's order.", "The formation energy is relative to hcp Y (ferromagnetic in r²SCAN, unlike the real metal; the moments lower that metal by about 40 meV per Y atom), ferromagnetic fcc Co (lower in r²SCAN than its usual form) and trigonal Te.", "Our list of phases has no other structure of this formula, so none was compared.", "r²SCAN can give a metal moments that are too large, or that the real one lacks, and can choose the wrong order."], "caution": "Some of these results are doubtful; see the notes after them.", "values": {"formation_energy_eV_per_atom": -0.413, "energy_above_hull_meV_per_atom": 55, "cohesive_energy_eV_per_atom": 4.45, "band_gap_eV": 0.0, "states_at_fermi_level_per_eV_per_atom": 0.59, "unenhanced_sommerfeld_coefficient_mJ_per_K2_per_mol_of_atoms": 1.4, "density_g_per_cm3": 5.79, "volume_Å3_per_atom": 24.72, "magnetic_order": "antiferromagnetic", "kind_of_order_is_decided_in_this_method": true, "net_moment_μB_per_formula_unit": 0.0, "formation_energy_with_spin_orbit_eV_per_atom": -0.411, "band_gap_with_spin_orbit_eV": 0.0, "states_at_fermi_level_with_spin_orbit_per_eV_per_atom": 0.6, "dimensions_of_bonding": 3, "is_polar": false, "nearest_neighbours_Å": {"Y–Co": 2.88, "Y–Te": 3.3}, "neighbours": {"Y1": "4 Co at 2.99 Å, 2 Te at 3.31 Å and 8 Y at 3.44 Å", "Y2": "3 Co (2 at 2.88 and 1 at 2.91 Å), 2 Te at 3.30 Å and 5 Y at 3.34 to 3.71 Å", "Co": "8 Y (4 at 2.88, 2 at 2.91 and 2 at 2.99 Å) and 1 Co at 3.02 Å", "Te": "10 Y (8 at 3.30 and 2 at 3.31 Å)"}, "lowest_mixture_of_other_formulas": [{"formula": "Y5Co2Te2", "space_group": "Cmcm", "share_of_atoms": 0.562, "formation_energy_eV_per_atom": -0.779, "structure_is_from": "the Materials Project"}, {"formula": "YCo", "space_group": "R-3m", "share_of_atoms": 0.25, "formation_energy_eV_per_atom": -0.116, "structure_is_from": "the Materials Project"}, {"formula": "Y", "share_of_atoms": 0.188}], "energy_above_that_mixture_meV_per_atom": 55}, "structure": {"cell": {"a": 7.725, "c": 13.258}, "sites": [["Y", "4c", 0, 0, 0], ["Y", "16l", 0.1527, 0.6527, 0.1354], ["Co", "8h", 0.3619, 0.8619, 0], ["Te", "4a", 0, 0, 0.25]], "relaxed_in": "r²SCAN", "before_relaxation": {"source": "a calculated one from the Alexandria database", "space_group": "I4/mcm", "cell": {"a": 7.589, "c": 13.644}, "sites": [["Y", "4c", 0, 0, 0], ["Y", "16l", 0.1561, 0.6561, 0.1328], ["Co", "8h", 0.3626, 0.8626, 0], ["Te", "4a", 0, 0, 0.25]]}}, "notes_on_the_results": {"notes": ["In its magnetic order, a distortion shifts atoms by up to 0.01 Å, which is averaged out in the structure that is given."]}, "run_times": {"relaxation_and_ground_state": ["The learned potential PET-OMat, first guess at the structure, which DFT may not use (16 atoms): 7 s on 4 vCPUs (Intel Xeon).", "r²SCAN single point, 2 runs (16 atoms): 17 s (3×3×3 k-mesh, spin-polarised) and 20 s (5×5×5 k-mesh, light settings) on 4 vCPUs (Intel Xeon).", "r²SCAN single point, 15 runs (spin-polarised): from 11 s (16 atoms, 5×5×5 k-mesh, light settings) to 1.7 min (32 atoms, 128 k-points) on 16 vCPUs, summing to 10 min.", "r²SCAN relaxation, 2 runs (spin-polarised, 5 steps): 41 s (16 atoms, 5×5×5 k-mesh) and 1.9 min (32 atoms, 60 k-points) on 16 vCPUs (Intel Xeon).", "r²SCAN single point with band energies (32 atoms, 128 k-points, bands at 76 k-points, spin-polarised): 5.5 min on 16 vCPUs (Intel Xeon).", "r²SCAN single point with density of states (32 atoms, 32 k-points, 256-point k-mesh for the density of states, spin-polarised): 48 s on 16 vCPUs (AMD EPYC).", "r²SCAN+SOC single point with density of states (32 atoms, 32 k-points, 256-point k-mesh for the density of states): 4.7 min on 16 vCPUs (Intel Xeon).", "Together these used 6.4 vCPU-hours."]}}